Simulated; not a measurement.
{"formula": "Hg(NO3)(OH)", "space_group": "P2_1/c", "property": "point defect", "of": {"defect": "O vacancy", "site": ["O", "4e", 0.4434, 0.2005, 0.4961]}, "method": {"name": "HSE06 supercell at one k-point, with the atoms held where r²SCAN+rVV10 left them after a search in PBEsol, and corrected for its size", "program": "VASP 6.6.1, with our DFT code for the band gap and the permittivities, and pydefect 0.10.1 for the correction", "known_error": "Seven anion vacancies' levels were 0.5 eV from measured ones on average."}, "notes": ["The remaining notes are on the crystal's structure and ground state.", "The gap in r²SCAN+rVV10 is typically 20 to 30% too narrow, by our tests."], "caution": "Some of these results are doubtful; see the notes after them.", "values": {"host_band_gap_eV": 3.78, "stable_charges": [2, 1, 0], "further_charges_may_be_stable": true, "transition_levels": [{"charges": "+2/+1", "above_valence_band_eV": 0.3, "below_conduction_band_eV": 3.49}, {"charges": "+1/0", "above_valence_band_eV": 1.38, "below_conduction_band_eV": 2.41}]}, "structure": {"cell": {"a": 6.517, "b": 7.163, "c": 7.621, "beta": 114.42}, "sites": [["Hg", "4e", 0.004, 0.1311, 0.2725], ["N", "4e", 0.4135, 0.159, 0.0811], ["H", "4e", 0.2754, 0.6358, 0.9502], ["O", "4e", 0.1095, 0.6305, 0.9024], ["O", "4e", 0.213, 0.1049, 0.0384], ["O", "4e", 0.4266, 0.5722, 0.2977], ["O", "4e", 0.4434, 0.2005, 0.4961]], "relaxed_in": "r²SCAN+rVV10", "starting_structure": "a calculated one from the Materials Project"}, "ground_state": {"method": "r²SCAN+rVV10", "program": "our DFT code", "energy_above_hull_meV_per_atom": 0, "magnetic_order": "none"}, "notes_on_the_results": {"notes": ["Charges from +2 to 0 were calculated, in a supercell of 84 atoms whose images lie 9.7 Å apart. There, at one mean-value k-point, away from Γ, VASP relaxed seven defect structures with PBEsol, and then, with r²SCAN+rVV10, the best at each charge that the defect held. A relaxation stops, often at its first step in the second functional, once it is predicted to gain under 4 meV more in the first or 8 meV in the second, and that gain is counted. One that runs out of steps may have up to 50 meV left. The size correction (after Kumagai and Oba) uses a static permittivity of 6.5 to 9.4 by axis. Of two sites it is on the one that is lowest at a charge of +2, by 0.11 eV in PBEsol. Its other charges were started only there, and on another site its levels may differ. Of the four sites that O has, only three were calculated.", "VASP then ran HSE06 on three of the defect's structures and on the perfect cell, with the atoms held. Those are the states that were stable in r²SCAN or might become so, and the hybrid hasn't tested any other charge. The valence-band top is the perfect cell's highest level, moved by r²SCAN's step from its k-point to the true top, and the gap of 3.8 eV is HSE06's by our DFT code. These values leave out spin–orbit coupling, which narrows the ground state's gap by 0.03 eV.", "As the Fermi level rises through the gap, the defect's charge goes from +2 to +1, then 0. (+2/+1) lies 0.30 eV above the valence-band top and 3.49 eV below the conduction-band bottom. (+1/0) lies 1.38 eV above the valence-band top and 2.41 eV below the conduction-band bottom. No negative state was found to be stable in the gap.", "Counting from the valence-band top, the study from r²SCAN+rVV10's energies, in the same gap, has (+2/+1) at 0.36 eV; (+1/0) at 1.41 eV.", "At a charge of +2, its nearest N (at first 1.25 Å away) moves about 0.65 Å outwards. At a charge of +1, with one unpaired electron and 94% of the atoms' spin on one N and two O, one O atom nearby moves 1.9 Å, into the empty site (so that the vacancy is then on that atom's site), and then has 1 N at 1.21 Å. At a charge of 0, its nearest N (at first 1.25 Å away) moves about 0.25 Å inwards.", "At a charge of +1, HSE06 leaves a force of 1.8 eV/Å, net of any in the perfect cell, on an atom, so that state might gain up to some tenths of an eV by relaxing.", "It didn't settle on every site, so a lower one may have been missed. No run was made at a negative charge, since the search stops where PBEsol shows no level of the defect's own for more electrons, so such a state isn't ruled out. That near the valence-band top, and at so high a charge, (+2/+1) may not lie in the gap at all, given the error of the correction for the cell's size.", "At a charge of +1 the vacancy has moved from the site that is named to a neighbouring one, which may be of another kind. Only the nearest neighbours are listed, so longer bonds may be left out.", "In the study in r²SCAN, the last hole at a charge of +2 is bound hardly more deeply, if at all, than one that traps itself in the perfect crystal, which gains 0.84 eV with its self-interaction avoided. So it may belong or pass to the host, and that charge may not be stable. HSE06 often makes so wide a gap too narrow, by a few tenths of an eV or, in the widest, by over 2 eV, so levels may lie further from one edge or both than is given, and one just inside the true gap may be missed."]}, "run_times": {"this_property": ["Our DFT code, r²SCAN single point (28 atoms, 36 k-points): 7 s on 4 vCPUs (AMD EPYC 9R45).", "Our DFT code, r²SCAN single point (28 atoms, 120 k-points): 10 s on 16 vCPUs (AMD EPYC).", "Our DFT code, r²SCAN single point with band energies, 2 runs (28 atoms, 36 k-points): 8 s (bands at 16 k-points) and 14 s (bands at 92 k-points) on 16 vCPUs (AMD EPYC).", "Our DFT code, HSE06 single point with band energies (28 atoms, 36 k-points, bands at 1 k-point): 3.2 min on 16 vCPUs (Intel Xeon).", "Our DFT code, r²SCAN single point with band energies (28 atoms, 60 k-points, bands at 4 k-points): 12 s on 16 vCPUs (Intel Xeon).", "Our DFT code, r²SCAN DFPT Γ-point phonons, permittivity and Born charges with their ground state (28 atoms, 48 k-points, further k-points of its own for the field's response): 1.9 min on 16 vCPUs (Intel Xeon).", "pydefect, finite-size charge corrections, 10 runs: 2 to 4 s each on 4 vCPUs (AMD EPYC), summing to 26 s.", "Its runs, timed or not, include those on the perfect crystal, and the semilocal search for the defect's structures."]}}